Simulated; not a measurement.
{"material": "Hf0.5Zr0.5O2 with C on 3.12% of the anion sites and compensating vacancies on 3.12% of the O sites, stress-free", "series": ["Hf0.5Zr0.5O2 with n C on anion sites and n anion vacancies, in a cell of 32 formula units, stress-free: the number n changes", "Fluorite oxides with 2 C on anion sites and 2 anion vacancies, in a cell of 32 formula units, stress-free: the host changes"], "method": "Plane-wave PAW DFT in our DFT code, with static nuclei, in a neutral periodic cell of 32 formula units, Hf16Zr16C2O60. Structures were searched with the learned potential PET-MAD, which also proposed the steps, and relaxed on r²SCAN+rVV10's forces at the k-point (¼, ¼, ¼). Values in r²SCAN, PBEsol and LDA are each relaxed again in that functional, on its own lattice, and HSE06's are single points on the r²SCAN+rVV10 structures. Energies, gaps and charges are taken on four k-points that include Γ, after a search for lower electronic states, which also tries spin in the main method, and in the others if the gap is narrow. A gap is between the last filled and the first empty level there, a defect's included. The smooth cutoff is centred at 570 eV, or 510 eV in HSE06. The cell's edges are free and its angles held. The polar phase's long axis is a, its polar and spacer layers alternate along b, and its polar axis is c. Space groups are those of the pure oxides. The starting state was tested for a plateau by relaxing its atoms further, towards 0.001 eV/Å, and then its cell if they moved, and any fall of over 0.5 meV per formula unit was kept. The reversed states and any minimum on a route weren't tested so. The cations are in one fixed quasi-random arrangement. Coordinations are Hoppe's effective ones, with their weighted bond lengths. The dopants' and vacancies' sites aren't searched again in the reversed state, so it can differ in energy. Uniform reversal is a climbing elastic band on which the rows of anions along c are held in step, as is the ions' net shift along a and b. The atoms are otherwise free. A barrier is its top over the starting state. That top wasn't tested for a second unstable direction, so a lower way may lie beside it. The polarisation is half the charge that a reversal moves along c, by Berry phases. Those phases, and the images' and the reversed state's energies, are at (¼, ¼, ¼). The steepest slope is the field along c at which the band's own path would run downhill throughout. Nothing is relaxed in a field, so it only estimates the intrinsic coercive field. Real films switch by nuclei and moving walls, at lower fields. The free path holds no atoms, and its barrier depends on the cell's size. It was searched with PET-MAD, on which its way between the saddles rests. The other methods have only the saddle that is highest in the main one.", "known_errors": ["The checks against measurements give mean differences, for r²SCAN+rVV10 unless another method is named. Our marks were set beforehand. A value's is in brackets, and changes between compositions or stresses have to be within 50% of their size, with 80% going the right way.", "The polarisation by the tetragonal route, against spontaneous ones inferred from Y-doped HfO2 films: 12% off on 3 values (mark 20%). This met our marks.", "That polarisation, against √3 times the remanent one of (111) HfO2 films with Ce, Y or Zr: 2.1 times as large on 5 values (mark 20%); the changes are 46% off; 2 of 2 go the right way. This missed our marks. A remanent value counts only the part of a film that is polar and switches.", "The steepest slope of a uniform reversal's energy against its polarisation, on the route where it's least, against the coercive fields along c of (111) HfO2 films with Ce, Y or Zr: 7.7 times as large on 5 values (mark 50%). This missed our marks. Films switch by nuclei and moving walls.", "Barriers have no measured values. Other dopants weren't checked, nor the effects of vacancies or strain.", "VASP's r²SCAN+rVV10 differs by 4% on 22 barriers (of 74 meV per formula unit on average).", "In undoped crystals, on 24 barriers (of 106 meV per formula unit on average), the differences from the RPA are 5% for r²SCAN+rVV10, 7% for r²SCAN, 5% for PBEsol, 9% for LDA and 12% for HSE06.", "The free path is searched twice, the second time harder, and the lower sound one is kept. ", "Our DFT code warns that the Berry phases' mesh is coarse, but 2×2×4 k-points changed 15 polarisations by 0.3% at most.", "Another quasi-random arrangement of the dopants changed 48 uniform barriers by 11% on average, and 37 meV per formula unit at most."], "starting_state": {"r²SCAN+rVV10": {"a_b_c_A": [5.224, 5.066, 5.086], "volume_per_cation_site_A3": 33.65, "by_element": {"Hf": {"coordination": 6.6, "bond_A": 2.131, "bader_charge_e": 2.69}, "Zr": {"coordination": 6.6, "bond_A": 2.15, "bader_charge_e": 2.65}, "C": {"coordination": 3.9, "bond_A": 2.167, "bader_charge_e": -1.97}, "O": {"coordination": 3.4, "bond_A": 2.139, "bader_charge_e": -1.36}}, "mean_anion_shifts_from_fluorite_A": {"tetragonal_along_a": 0.313, "polar_along_c": 0.242, "antipolar_along_c": 0.229}}, "gap_eV": {"r²SCAN+rVV10": 2.59, "HSE06": 3.35}}, "uniform_reversal": {"by the tetragonal structure": {"motion": "The threefold oxygens go back through their fluorite sites, and the same layers end polar.", "no_band_to_a_reversed_state": "In r²SCAN+rVV10 the reversed state distorted past our own limits for counting it as that phase, or changed its variant. It ended 0.28 Å rms from the pure polar phase, with 4 atoms over 0.7 Å from its sites, and 43% of the way to the tetragonal phase.", "barrier_to_the_tetragonal_phase_meV_per_formula_unit": {"r²SCAN+rVV10": 25.4, "HSE06": 25.8}, "r²SCAN+rVV10": {"tetragonal_minimum": "yes", "anions'_mean_travel_against_the_cations_A": 0.221, "effective_charge_of_an_anion_over_that_travel_e": -2.0, "images": {"charge_switched_uC_per_cm2": [0.0, 5.5, 11.1, 17.1, 22.8, 32.2, 40.8], "energy_meV_per_formula_unit": [0.0, 4.7, 14.6, 22.9, 25.3, 20.3, 15.9], "largest_force_left_eV_per_A": 0.06}}, "top": {"r²SCAN+rVV10": {"a_b_c_A": [5.19, 5.082, 5.085], "volume_per_cation_site_A3": 33.53, "by_element": {"Hf": {"coordination": 6.3, "bond_A": 2.128, "bader_charge_e": 2.69}, "Zr": {"coordination": 6.5, "bond_A": 2.153, "bader_charge_e": 2.66}, "C": {"coordination": 3.9, "bond_A": 2.16, "bader_charge_e": -1.98}, "O": {"coordination": 3.3, "bond_A": 2.14, "bader_charge_e": -1.36}}, "mean_anion_shifts_from_fluorite_A": {"tetragonal_along_a": 0.261, "polar_along_c": 0.113, "antipolar_along_c": 0.08}}, "gap_eV": {"r²SCAN+rVV10": 2.75, "HSE06": 3.55}}}, "with the layers changing roles": {"motion": "The spacer layers turn polar as the polar ones turn into spacers. Halfway is the Pbcn structure, or the tetragonal one where the antipolar shift vanishes.", "barrier_meV_per_formula_unit": {"r²SCAN+rVV10": 51.1, "r²SCAN": 48.0, "PBEsol": 50.5, "HSE06": 49.3}, "polarisation_uC_per_cm2": {"r²SCAN+rVV10": 46.5, "r²SCAN": 44.5, "PBEsol": 47.5, "LDA": 49.3}, "steepest_slope_as_a_field_there_and_back_MV_per_cm": {"r²SCAN+rVV10": [8.8, 3.6], "r²SCAN": [8.9, 2.9], "PBEsol": [8.5, 3.7], "LDA": [8.4, 4.1]}, "reversed_state's_energy_meV_per_formula_unit": {"r²SCAN+rVV10": 41.0, "r²SCAN": 40.0, "PBEsol": 40.6, "LDA": 43.5}, "antipolar_shift_near_halfway_A": {"r²SCAN+rVV10": 0.01, "r²SCAN": 0.01, "PBEsol": 0.01, "LDA": 0.01}, "r²SCAN+rVV10": {"anions'_mean_travel_against_the_cations_A": 0.499, "effective_charge_of_an_anion_over_that_travel_e": -2.02, "images": {"charge_switched_uC_per_cm2": [0.0, 1.2, 1.5, 2.3, 4.3, 8.5, 14.8, 24.3, 40.5, 57.1, 73.4, 83.2, 93.0], "energy_meV_per_formula_unit": [0.0, 0.3, 0.4, 0.8, 2.8, 9.4, 20.8, 29.5, 25.8, 38.9, 50.7, 46.7, 41.0], "largest_force_left_eV_per_A": 0.07}}, "top": {"r²SCAN+rVV10": {"a_b_c_A": [5.229, 5.089, 5.083], "volume_per_cation_site_A3": 33.81, "by_element": {"Hf": {"coordination": 6.2, "bond_A": 2.118, "bader_charge_e": 2.69}, "Zr": {"coordination": 6.3, "bond_A": 2.145, "bader_charge_e": 2.65}, "C": {"coordination": 3.6, "bond_A": 2.157, "bader_charge_e": -1.97}, "O": {"coordination": 3.3, "bond_A": 2.133, "bader_charge_e": -1.36}}, "mean_anion_shifts_from_fluorite_A": {"tetragonal_along_a": 0.298, "polar_along_c": -0.146, "antipolar_along_c": 0.144}}, "gap_eV": {"r²SCAN+rVV10": 2.56, "HSE06": 3.31}}}, "across the cation planes": {"motion": "The threefold oxygens go on through a plane of cations, by the Pbcm structure. That moves charge the opposite way to the other two routes.", "no_band_to_a_reversed_state": "In r²SCAN+rVV10 the reversed state distorted past our own limits for counting it as that phase, or changed its variant. It ended 0.26 Å rms from the pure polar phase, with 4 atoms over 0.7 Å from its sites, and 35% of the way to the tetragonal phase."}}, "lowest_free_path_found": {"search": "PET-MAD relaxed 6 paths, towards 1 reversed state. The one that was kept, by its r²SCAN+rVV10 top, began as the route with the layers changing roles, taken as a moving front. It has 2 high summits in PET-MAD, of which r²SCAN+rVV10 refined 1.", "barrier_meV_per_formula_unit": {"r²SCAN+rVV10": 44.4, "r²SCAN": 41.8, "PBEsol": 44.3, "LDA": 47.3, "HSE06": 42.9}, "r²SCAN+rVV10": {"barrier_eV_per_cell": 1.42, "barrier_over_the_lowest_uniform_one": 0.87, "rows_of_oxygen_at_the_top": {"under a fifth of the way": 0, "on their way": 6, "over four fifths of the way": 10}}, "top": {"r²SCAN+rVV10": {"a_b_c_A": [5.237, 5.083, 5.085], "volume_per_cation_site_A3": 33.84, "by_element": {"Hf": {"coordination": 6.2, "bond_A": 2.118, "bader_charge_e": 2.69}, "Zr": {"coordination": 6.3, "bond_A": 2.146, "bader_charge_e": 2.66}, "C": {"coordination": 3.7, "bond_A": 2.158, "bader_charge_e": -1.98}, "O": {"coordination": 3.3, "bond_A": 2.133, "bader_charge_e": -1.36}}, "mean_anion_shifts_from_fluorite_A": {"tetragonal_along_a": 0.314, "polar_along_c": -0.168, "antipolar_along_c": 0.176}}, "gap_eV": {"r²SCAN+rVV10": 2.66, "HSE06": 3.42}}}, "changes": {"from": "Hf0.5Zr0.5O2, stress-free", "the barrier to uniform reversal with the layers changing roles, in meV per formula unit": "Not compared, as the two cases' bands pass by different structures halfway.", "the barrier on the lowest free path found, in meV per formula unit": {"methods_agree_on_the_sign": "yes", "note": "The two paths lead to different reversed states, by different routes, which the methods can rank differently."}}, "r²SCAN+rVV10_structure_at_the_top_with_the_layers_changing_roles": {"cell_A": [[10.458, 0.0, 0.0], [0.0, 10.177, 0.0], [0.0, 0.0, 10.166]], "fractional_positions": {"Hf": "0.9995 0.0176 0.0138; 0.0163 0.0041 0.5272; 0.9831 0.2606 0.7770; 0.0151 0.4866 0.5220; 0.9806 0.7503 0.2782; 0.2639 0.2561 0.5273; 0.2613 0.7623 0.5253; 0.4914 0.2587 0.2816; 0.4866 0.2627 0.7780; 0.5060 0.4918 0.0330; 0.5119 0.4981 0.5280; 0.4878 0.7534 0.2802; 0.7282 0.0049 0.7707; 0.7501 0.2555 0.0304; 0.7687 0.2560 0.5155; 0.7531 0.7466 0.0322", "Zr": "0.9994 0.2408 0.2612; 0.9973 0.4973 0.0321; 0.0091 0.7315 0.7557; 0.2451 0.0091 0.2766; 0.2384 0.9950 0.7801; 0.2559 0.2497 0.0337; 0.2394 0.5067 0.2759; 0.2366 0.4849 0.7834; 0.2633 0.7510 0.0182; 0.5096 0.9939 0.0296; 0.5124 0.0057 0.5182; 0.4936 0.7542 0.7710; 0.7552 0.9885 0.2618; 0.7467 0.5016 0.2760; 0.7365 0.4985 0.7791; 0.7613 0.7660 0.5335", "C": "0.1445 0.1027 0.1247; 0.8853 0.8764 0.1244", "O": "0.0941 0.1173 0.3874; 0.1853 0.0966 0.6126; 0.0696 0.0927 0.8369; 0.1065 0.3852 0.1534; 0.1548 0.3721 0.4043; 0.1100 0.3604 0.6522; 0.1323 0.3506 0.9010; 0.1427 0.6469 0.1349; 0.0814 0.6030 0.3760; 0.1619 0.6157 0.6342; 0.0870 0.5945 0.8773; 0.1442 0.8592 0.3718; 0.1113 0.8622 0.6366; 0.1281 0.8597 0.9055; 0.4161 0.1405 0.1251; 0.3433 0.1484 0.3752; 0.4301 0.1580 0.6149; 0.3267 0.1509 0.8637; 0.3567 0.3841 0.1542; 0.3993 0.3903 0.4025; 0.3574 0.3912 0.6505; 0.3879 0.3918 0.9008; 0.4044 0.6340 0.1306; 0.3321 0.6477 0.3768; 0.4169 0.6498 0.6177; 0.3342 0.6434 0.8695; 0.3496 0.8793 0.1501; 0.3977 0.8845 0.4033; 0.3578 0.8886 0.6508; 0.3942 0.8850 0.8983; 0.6637 0.0994 0.1160; 0.5903 0.1121 0.3688; 0.6751 0.1120 0.6160; 0.5763 0.1077 0.8679; 0.6053 0.3578 0.1482; 0.6476 0.3682 0.4017; 0.6078 0.3736 0.6548; 0.6362 0.3647 0.9001; 0.6548 0.6004 0.1250; 0.5815 0.6067 0.3727; 0.6647 0.6179 0.6297; 0.5830 0.6080 0.8782; 0.6043 0.8568 0.1476; 0.6487 0.8655 0.3955; 0.6081 0.8743 0.6472; 0.6556 0.8670 0.8983; 0.8990 0.1502 0.1165; 0.8416 0.1415 0.3654; 0.9243 0.1508 0.6147; 0.8356 0.1335 0.8762; 0.8512 0.3766 0.1526; 0.9002 0.3836 0.4001; 0.8569 0.3850 0.6525; 0.8821 0.3877 0.9030; 0.8937 0.6151 0.1463; 0.8301 0.6514 0.3785; 0.9150 0.6364 0.6158; 0.8444 0.6574 0.8751; 0.8979 0.8869 0.4104; 0.8643 0.8833 0.6786"}}, "run_times": ["tighter r²SCAN+rVV10 relaxations of the phases in our DFT code, 5 runs (94 atoms): 67 to 105 s each on 8 vCPUs (AMD EPYC 9755).", "one route's r²SCAN+rVV10 relaxations and elastic bands in our DFT code, with starts and steps from PET-MAD, 3 runs (94 atoms): 259 to 1,210 s each on 4 vCPUs (AMD EPYC).", "a search for paths with PET-MAD, and its r²SCAN+rVV10 saddles in our DFT code (94 atoms): 327 s on 8 vCPUs (AMD EPYC).", "a search for paths with PET-MAD, and its r²SCAN+rVV10 saddles in our DFT code (94 atoms): 326 s on 16 vCPUs (AMD EPYC).", "r²SCAN+rVV10 single points in our DFT code, with a search for lower electronic states and Bader charges (94 atoms): 678 s on 16 vCPUs (AMD EPYC).", "the phases, bands and saddle relaxed again in r²SCAN, in our DFT code, with steps from PET-MAD (94 atoms): 1,247 s on 8 vCPUs (AMD EPYC 9755).", "tighter r²SCAN relaxations of the phases in our DFT code (94 atoms): 437 s on 8 vCPUs (AMD EPYC 9755).", "r²SCAN single points in our DFT code, with a search for lower electronic states (94 atoms): 824 s on 8 vCPUs (AMD EPYC 9755).", "the phases, bands and saddle relaxed again in PBEsol, in our DFT code, with steps from PET-MAD (94 atoms): 935 s on 8 vCPUs (AMD EPYC 9755).", "tighter PBEsol relaxations of the phases in our DFT code (94 atoms): 266 s on 8 vCPUs (AMD EPYC 9755).", "PBEsol single points in our DFT code, with a search for lower electronic states (94 atoms): 207 s on 8 vCPUs (AMD EPYC 9755).", "the phases, bands and saddle relaxed again in LDA, in our DFT code, with steps from PET-MAD (94 atoms): 971 s on 8 vCPUs (AMD EPYC 9755).", "tighter LDA relaxations of the phases in our DFT code (94 atoms): 212 s on 8 vCPUs (AMD EPYC 9755).", "LDA single points in our DFT code, with a search for lower electronic states (94 atoms): 127 s on 8 vCPUs (AMD EPYC 9755).", "HSE06 single points in our DFT code, with a search for lower electronic states, 2 runs (94 atoms): 13 to 67 s each on one H100.", "r²SCAN+rVV10 single points in our DFT code, with a search for lower electronic states and Berry phases (94 atoms): 863 s on 8 vCPUs (AMD EPYC).", "r²SCAN single points in our DFT code, with a search for lower electronic states and Berry phases (94 atoms): 992 s on 8 vCPUs (AMD EPYC 9755).", "PBEsol single points in our DFT code, with a search for lower electronic states and Berry phases (94 atoms): 207 s on 8 vCPUs (AMD EPYC 9755).", "LDA single points in our DFT code, with a search for lower electronic states and Berry phases (94 atoms): 223 s on 8 vCPUs (AMD EPYC 9755)."]}